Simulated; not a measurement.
{"formula": "Cs2Ag2UTe4", "space_group": "C2/m", "property": "magnetic ordering temperature, exchange couplings and magnons", "method": {"name": "r²SCAN linear response, with a classical Monte Carlo", "program": "The DFT code and UppASD 6.0.2", "known_error": "Our tests had too few crystals with such spins to give its error."}, "notes": ["These values belong to the calculated collinear order, which may well not be the real one, and another order would have others.", "The spins are turned slightly, with all the electrons free to relax, and the energy is mapped on E = −Σ J e·e over pairs of unit vectors, so a positive J favours parallel spins.", "The response is on a k-mesh of 108 points, with 102 empty bands and a smearing of 0.05 eV.", "The Curie–Weiss temperature is much rougher than an ordering temperature, and can have the wrong sign where couplings compete.", "With the same couplings, quantum spins S would have mean-field and Curie–Weiss temperatures (S + 1)/S times as large as these classical ones.", "The remaining notes are on the crystal's structure and ground state.", "A partly filled 5f shell has several states in r²SCAN, and a calculation can end in one that is up to 0.1 eV per atom above the lowest, with another gap and another ranking of the magnetic orders.", "The ground state's moments on uranium are the spins alone, without the orbital moments that spin–orbit coupling brings. The real moments on uranium, and their order, may be quite different, or they may vanish.", "Spin–orbit coupling, which is left out, splits the 5f bands of uranium, and may change the band gap markedly.", "r²SCAN+rVV10 can choose the wrong magnetic order, or give one to a crystal that really has none."], "caution": "Some of these results are doubtful; see the notes after them.", "structure": {"cell": {"a": 16.43, "b": 4.544, "c": 8.929, "beta": 108.72}, "sites": [["Cs", "4i", 0.134, 0, 0.5682], ["Ag", "4i", 0.3171, 0, 0.0155], ["U", "2a", 0, 0, 0], ["Te", "4i", 0.1924, 0, 0.1816], ["Te", "4i", 0.4858, 0, 0.2289]], "relaxed_in": "r²SCAN+rVV10", "starting_structure": "a calculated one from the Alexandria database"}, "values": {"curie_temperature_K": null}, "ground_state": {"method": "r²SCAN+rVV10", "program": "dft", "energy_above_hull_meV_per_atom": 0, "magnetic_order": "ferromagnetic", "kind_of_order_is_decided_in_this_method": false}, "notes_on_the_results": {"notes": ["Because of the f moments of U, none of the figures below is given as a value.", "In this calculation it is an insulator, with a gap of 0.38 eV. That is judged on a k-mesh, between whose points so narrow a gap may close. Its spins are U 2.00 μB, with what they induce around them. Spin–orbit coupling is left out, and the functional describes the f moments of U badly, so what follows may be far from the truth.", "The chief couplings in meV, each with the first atom's number of such neighbours: U–U +4.34 (2 at 4.54 Å), −1.44 (4 at 8.52 Å), −0.02 (4 at 10.02 Å), +0.09 (4 at 10.67 Å).", "All of one atom's couplings add up to: U +3.67 meV. The model fades them out between 7 and 14 Å, and each sum is of the faded ones, though the chief couplings are given whole.", "Cooled in UppASD, the model ends in a spiral or canted state, 5.0 meV per spin below this order. That gain is 73.2% of the cooled state's energy. In that state the U–U pairs at 8.52 Å that are parallel in this order have a mean cosine of −1.00, and the U–U pairs at 10.67 Å that are parallel in this order have a mean cosine of −1.00.", "In a classical Monte Carlo (UppASD) the cooled state orders at 23 K, against 53 K in mean field. That state isn't the collinear order that was calculated. Couplings from small turns may not hold so far from the calculated order, so they suggest only that turning some spins would lower it. In one direction its order has next to no stiffness, since its layers or chains are hardly coupled or since couplings cancel, and a lone layer or chain of such spins never quite orders. So the Monte Carlo's figure is only an estimate: the temperature at which the order spreads across the finite sample that was simulated, or across one of its layers. Whether and where the real crystal orders would depend on its anisotropy and on quantum fluctuations, which are left out. The Curie–Weiss temperature is +14 K for these classical spins.", "In our tests this response put near neighbours' couplings up to about 4 meV too far in favour of the order that it started from. With couplings as weak as these, that can decide whether the order is stable, and raise its temperature and its magnons' energies and speeds.", "The remaining notes are on the crystal's structure and ground state.", "The magnetic order is undecided, since the states that were compared may fill their orbitals differently.", "In r²SCAN+rVV10, a gap as narrow as this crystal's is often half the real one, or less."]}, "run_times": {"this_property": ["r²SCAN single point (9 atoms, 60 k-points, spin-polarised, light settings): 41 s on 4 vCPUs (Intel Xeon).", "r²SCAN single point with exchange couplings (9 atoms, 108 k-points, spin-polarised): 4.4 min on 16 vCPUs (AMD EPYC).", "UppASD, classical Heisenberg Monte Carlo temperature scan with the model's ground state (1 spin and 16 couplings per cell, supercells of some thousands of spins): 34 s on 16 vCPUs (AMD EPYC).", "Together these used 83 vCPU-minutes."]}}